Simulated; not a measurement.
{"series": "Capture at the levels of Ca_Ga–v_Ga in β-Ga₂O₃", "what_changes": "the charge", "about": "These values are gathered from the members' own records, and the series may have further members that aren't given here. A pair of members is compared in the methods that have both. The methods disagree on it if two put it in opposite orders, each by more than any stated margin, and it's otherwise too close to tell if one is within that margin. Signs are counted likewise. A percentage is null where the mean size is within the margin. Agreement between methods doesn't show that they're right.", "quantities": [{"quantity": "the level above the valence band, in eV", "methods_and_checks": ["DFT, in supercells of 120 to 224 sites, with the screened hybrid HSE06, r²SCAN with 1/ε∞ of exact exchange (DD-r²SCAN), the middle-range hybrid HISS and plain r²SCAN. Each has its own band edges and its own curves, along the line between the two charges' minima. A small v is a vacancy. HSE06's levels passed their lab check, missing 55 measured ones, mostly in Si, Ge and GaN, by 0.13 eV on average (10% of the gap), while HISS's and r²SCAN's failed it. HSE06's differences within a host missed by 0.14 eV, nearly their own mean size, its only three in oxides were about 0.4 eV too shallow, and no gate oxide or silicon nitride was checked."], "members": [{"member": "(+3/+2)", "note": "It lies on site 1 of Ga's 2 kinds (4 O at a mean 1.84 Å in the crystal) and site 1 of Ga's 2 kinds (4 O at a mean 1.84 Å in the crystal). +2 is never the stable charge. Its own record has further notes. In Ca_Ga–v_Ga(+3), Ca has left its site. In Ca_Ga–v_Ga(+2), Ca has left its site. It's outside the gap in r²SCAN. The search for starts, in HSE06 or r²SCAN, met a state well under its own lowest Ca_Ga–v_Ga(+3), at this charge or another, in which the host had rearranged further or another defect had formed. That state wasn't taken as a start. The search for starts, in HSE06 or r²SCAN, met a state well under its own lowest Ca_Ga–v_Ga(+2), at this charge or another, in which the host had rearranged further or another defect had formed. That state wasn't taken as a start.", "HSE06": 0.54, "HISS": 1.05, "r²SCAN": -0.55}, {"member": "(+1/0)", "note": "It lies on site 1 of Ga's 2 kinds (4 O at a mean 1.84 Å in the crystal) and site 2 of Ga's 2 kinds (6 O at a mean 2.00 Å in the crystal). Its own record has further notes. Its +1 is a form that was reached from a neighbouring charge, 0.71 eV (17% of the gap) under the search's, and other members may have such a form uncounted. The search for starts, in HSE06 or r²SCAN, met a state well under its own lowest Ca_Ga–v_Ga(+1), at this charge or another, in which the host had rearranged further or another defect had formed. That state wasn't taken as a start. The search for starts, in HSE06 or r²SCAN, met a state well under its own lowest Ca_Ga–v_Ga(0), at this charge or another, in which the host had rearranged further or another defect had formed. That state wasn't taken as a start.", "HSE06": 1.09, "DD-r²SCAN": 1.89, "HISS": 1.72, "r²SCAN": 0.32}, {"member": "(0/-1)", "note": "It lies on site 1 of Ga's 2 kinds (4 O at a mean 1.84 Å in the crystal) and site 2 of Ga's 2 kinds (6 O at a mean 2.00 Å in the crystal). Its own record has further notes. The search for starts, in HSE06 or r²SCAN, met a state well under its own lowest Ca_Ga–v_Ga(0), at this charge or another, in which the host had rearranged further or another defect had formed. That state wasn't taken as a start.", "HSE06": 1.69, "DD-r²SCAN": 2.52, "HISS": 2.35, "r²SCAN": 0.9}, {"member": "(-1/-2)", "note": "It lies on site 1 of Ga's 2 kinds (4 O at a mean 1.84 Å in the crystal) and site 2 of Ga's 2 kinds (6 O at a mean 2.00 Å in the crystal). -2 is never the stable charge. Its own record has further notes.", "HSE06": 2.5, "DD-r²SCAN": 3.23, "HISS": 3.15, "r²SCAN": 1.54}]}, {"quantity": "the mean of the two charges' relaxation energies, in eV", "methods_and_checks": ["DFT, in supercells of 120 to 224 sites, with the screened hybrid HSE06, r²SCAN with 1/ε∞ of exact exchange (DD-r²SCAN), the middle-range hybrid HISS and plain r²SCAN. Each has its own band edges and its own curves, along the line between the two charges' minima. A small v is a vacancy. These missed their lab check: 20 in HSE06, mostly in GaN, were too large by 0.17 eV on average (53% of their mean), as an offset and not a factor, though changes within a host were good to 28%."], "members": [{"member": "(+3/+2)", "note": "It lies on site 1 of Ga's 2 kinds (4 O at a mean 1.84 Å in the crystal) and site 1 of Ga's 2 kinds (4 O at a mean 1.84 Å in the crystal). +2 is never the stable charge. Its own record has further notes. In Ca_Ga–v_Ga(+3), Ca has left its site. In Ca_Ga–v_Ga(+2), Ca has left its site. HSE06's, DD-r²SCAN's and r²SCAN's rest on an extended curve.", "DD-r²SCAN": 3.43}, {"member": "(+1/0)", "note": "It lies on site 1 of Ga's 2 kinds (4 O at a mean 1.84 Å in the crystal) and site 2 of Ga's 2 kinds (6 O at a mean 2.00 Å in the crystal). Its own record has further notes. Its +1 is a form that was reached from a neighbouring charge, 0.71 eV (17% of the gap) under the search's, and other members may have such a form uncounted. r²SCAN's rests on an extended curve. In HSE06, DD-r²SCAN, HISS and r²SCAN Ca_Ga–v_Ga(0) changes its electronic state on the way to the conduction band, probably as its remaining hole hops to the carrier's atom.", "HSE06": 1.24, "DD-r²SCAN": 1.4, "HISS": 1.47, "r²SCAN": 0.92}, {"member": "(0/-1)", "note": "It lies on site 1 of Ga's 2 kinds (4 O at a mean 1.84 Å in the crystal) and site 2 of Ga's 2 kinds (6 O at a mean 2.00 Å in the crystal). Its own record has further notes.", "HSE06": 1.22, "DD-r²SCAN": 1.36, "HISS": 1.41, "r²SCAN": 0.88}, {"member": "(-1/-2)", "note": "It lies on site 1 of Ga's 2 kinds (4 O at a mean 1.84 Å in the crystal) and site 2 of Ga's 2 kinds (6 O at a mean 2.00 Å in the crystal). -2 is never the stable charge. Its own record has further notes.", "HSE06": 1.64, "DD-r²SCAN": 1.78, "HISS": 1.84, "r²SCAN": 1.28}]}, {"quantity": "the classical barrier to capturing an electron, in eV, where the level is in the gap and the curves give one under 2.5", "methods_and_checks": ["DFT, in supercells of 120 to 224 sites, with the screened hybrid HSE06, r²SCAN with 1/ε∞ of exact exchange (DD-r²SCAN), the middle-range hybrid HISS and plain r²SCAN. Each has its own band edges and its own curves, along the line between the two charges' minima. A small v is a vacancy. These missed their lab check: half of 16 in HSE06 were 0.12 to 2.3 eV where the measured activation energy is under 0.09, so a high one doesn't show that the real capture is slow."], "members": [{"member": "(+3/+2)", "note": "It lies on site 1 of Ga's 2 kinds (4 O at a mean 1.84 Å in the crystal) and site 1 of Ga's 2 kinds (4 O at a mean 1.84 Å in the crystal). +2 is never the stable charge. Its own record has further notes. In Ca_Ga–v_Ga(+3), Ca has left its site. In Ca_Ga–v_Ga(+2), Ca has left its site. HSE06's rests on an extended curve.", "HSE06": 0.03}, {"member": "(+1/0)", "note": "It lies on site 1 of Ga's 2 kinds (4 O at a mean 1.84 Å in the crystal) and site 2 of Ga's 2 kinds (6 O at a mean 2.00 Å in the crystal). Its own record has further notes. Its +1 is a form that was reached from a neighbouring charge, 0.71 eV (17% of the gap) under the search's, and other members may have such a form uncounted. HSE06's is 0.6 to 0.7, by whether the extension is straight or follows the carrier's eigenvalue, whose 0.6 is usually the nearer. DD-r²SCAN's and HISS's rest on an extended curve. In HSE06, DD-r²SCAN and HISS Ca_Ga–v_Ga(0) changes its electronic state on the way to the conduction band, probably as its remaining hole hops to the carrier's atom."}, {"member": "(0/-1)", "note": "It lies on site 1 of Ga's 2 kinds (4 O at a mean 1.84 Å in the crystal) and site 2 of Ga's 2 kinds (6 O at a mean 2.00 Å in the crystal). Its own record has further notes. HSE06's, DD-r²SCAN's and r²SCAN's rest on an extended curve."}, {"member": "(-1/-2)", "note": "It lies on site 1 of Ga's 2 kinds (4 O at a mean 1.84 Å in the crystal) and site 2 of Ga's 2 kinds (6 O at a mean 2.00 Å in the crystal). -2 is never the stable charge. Its own record has further notes.", "HSE06": 0.0, "DD-r²SCAN": 0.05, "HISS": 0.03, "r²SCAN": 0.0}]}, {"quantity": "the classical barrier to capturing a hole, in eV, where the level is in the gap and the curves give one under 2.5", "methods_and_checks": ["DFT, in supercells of 120 to 224 sites, with the screened hybrid HSE06, r²SCAN with 1/ε∞ of exact exchange (DD-r²SCAN), the middle-range hybrid HISS and plain r²SCAN. Each has its own band edges and its own curves, along the line between the two charges' minima. A small v is a vacancy. These missed their lab check: half of 16 in HSE06 were 0.12 to 2.3 eV where the measured activation energy is under 0.09, so a high one doesn't show that the real capture is slow."], "members": [{"member": "(+3/+2)", "note": "It lies on site 1 of Ga's 2 kinds (4 O at a mean 1.84 Å in the crystal) and site 1 of Ga's 2 kinds (4 O at a mean 1.84 Å in the crystal). +2 is never the stable charge. Its own record has further notes. In Ca_Ga–v_Ga(+3), Ca has left its site. In Ca_Ga–v_Ga(+2), Ca has left its site."}, {"member": "(+1/0)", "note": "It lies on site 1 of Ga's 2 kinds (4 O at a mean 1.84 Å in the crystal) and site 2 of Ga's 2 kinds (6 O at a mean 2.00 Å in the crystal). Its own record has further notes. Its +1 is a form that was reached from a neighbouring charge, 0.71 eV (17% of the gap) under the search's, and other members may have such a form uncounted. DD-r²SCAN's and r²SCAN's rest on an extended curve.", "HSE06": 0.0, "DD-r²SCAN": 0.06, "HISS": 0.02}, {"member": "(0/-1)", "note": "It lies on site 1 of Ga's 2 kinds (4 O at a mean 1.84 Å in the crystal) and site 2 of Ga's 2 kinds (6 O at a mean 2.00 Å in the crystal). Its own record has further notes. HSE06's, DD-r²SCAN's, HISS's and r²SCAN's rest on an extended curve.", "r²SCAN": 0.02}, {"member": "(-1/-2)", "note": "It lies on site 1 of Ga's 2 kinds (4 O at a mean 1.84 Å in the crystal) and site 2 of Ga's 2 kinds (6 O at a mean 2.00 Å in the crystal). -2 is never the stable charge. Its own record has further notes. HSE06's, DD-r²SCAN's, HISS's and r²SCAN's rest on an extended curve.", "HSE06": 0.09, "r²SCAN": 0.07}]}]}